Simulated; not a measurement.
{"formula": "CdUTiO6", "space_group": "P-31c", "property": "spin–orbit splittings at the band edges", "method": {"name": "r²SCAN with spin–orbit coupling", "program": "dft", "known_error": "In our tests on 11 semiconductors with no atom heavier than tellurium, r²SCAN's split-off energies were typically 5% under the measured ones (in Carrier and Wei, arXiv:cond-mat/0403409), while its gaps are usually too narrow, and its spin splittings have had only one test against measurement (Sakano et al., arXiv:1205.3005)."}, "notes": ["The bands, and so the gap, were made self-consistent with spin–orbit coupling, with no atom moved.", "The crystal has an inversion, which with time reversal keeps every level twofold, so no band's spins are split.", "The remaining notes are on the crystal's structure and ground state.", "Where empty 5f levels set the gap, that in r²SCAN can be far narrower than a hybrid functional's, and we haven't tested it against measurement.", "With spin–orbit coupling a gap in r²SCAN is usually too narrow, so it needn't be nearer the real one than the gap without."], "structure": {"cell": {"a": 5.412, "c": 9.313}, "sites": [["Cd", "2b", 0, 0, 0], ["U", "2c", "1/3", "2/3", 0.25], ["Ti", "2d", "2/3", "1/3", 0.25], ["O", "12i", 0.0155, 0.3691, 0.6385]], "relaxed_in": "r²SCAN", "starting_structure": "a calculated one from the Alexandria database"}, "values": {"r²SCAN_gap_without_the_coupling_eV": 2.23, "r²SCAN_gap_with_the_coupling_eV": 2.02, "valence_top_at": "M", "conduction_bottom_at": "Γ", "valence_spin_splitting_meV": 0, "valence_spin_splitting_coefficient_α_eV_Å": 0, "conduction_spin_splitting_meV": 0, "conduction_spin_splitting_coefficient_α_eV_Å": 0}, "ground_state": {"method": "r²SCAN", "program": "dft", "energy_above_hull_meV_per_atom": 43, "magnetic_order": "none"}, "notes_on_the_results": {"notes": ["Without the coupling, neither edge is a threefold level that lies clear of the other bands, so no split-off energy is given."]}, "run_times": {"this_property": ["r²SCAN+SOC single point with band energies (18 atoms, 48 k-points, with a search for the band edges over many further k-points): 12 s on 16 vCPUs (Intel Xeon)."]}}